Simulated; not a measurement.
{"formula": "Cu2ZnSiTeSe3", "space_group": "Cm", "property": "lattice thermal conductivity", "of": {"temperature_K": 600}, "method": {"name": "the phonons' Boltzmann equation with three-phonon, four-phonon and isotope scattering, and wave-like tunnelling between branches, on forces from r²SCAN", "program": "The DFT code, phono3py 4.13 and FourPhonon 1.3, with our own scripts for the force constants", "known_error": "In our test of r²SCAN near 300 K on 7 crystals with such strongly damped phonons, it was typically a factor of 1.4 from the measured value, and mostly too low."}, "notes": ["Te and Se are ordered here on sites with like surroundings, over which a real sample may mix them at random. The conductivity is the ordered model's. Scattering by disorder is left out, so the disordered alloy's may be several times lower, above all where it mixes unlike masses.", "The conductivity is a mean over directions, for the perfect lattice as it is at 0 K, whether or not that survives to this temperature.", "The force constants were fitted to the forces in 178 randomly displaced supercells, with Born charges found by perturbation theory with r²SCAN.", "The strongest bonds set the cubic forces' share, which says little of a loosely held atom.", "The carriers' medians are weighted by the heat that each mode carries, and that of the free path needn't be the product of the other two. These medians follow whichever modes still carry the heat, so more scattering can raise them.", "Branches are counted from the lowest at each wavevector.", "The phonons' mesh has 1,458 wavevectors, and a listed mode's share of the heat is that of all its equivalent wavevectors together. The modes nearest Γ also stand for the longer waves that the mesh misses, so their shares, and those of the lowest frequencies, depend on the mesh. The four-phonon rates are sampled at random, so the lifetime and share of a mode that is scattered mostly that way can be far off.", "Tunnelling between branches is in the conductivity, and is left out of the shares of the heat and of the medians.", "The grains' walls are taken to scatter every phonon. The values by axis within one grain have the bulk crystal's tunnelling.", "An element's sites are numbered in the order in which the structure lists them.", "Wavevectors q are in the reciprocal axes of the conventional cell. After ≡ comes the shortest equivalent one.", "The values leave out spin–orbit coupling.", "The remaining notes are on the crystal's structure and ground state.", "r²SCAN puts Cu's and Ag's filled d levels too high, so such a compound's gap is typically 0.6 to 1.1 eV too narrow, and can close."], "caution": "Some of these results are doubtful; see the notes after them.", "values": {"conductivity_W_per_m_K": 2.4, "conductivity_by_axis_W_per_m_K": {"a": 2.5, "b": 2.4, "c": 2.3}, "isotopically_pure_conductivity_W_per_m_K": 2.4, "conductivity_in_100_nm_grains_W_per_m_K": 1.4, "conductivity_by_axis_within_one_100_nm_grain_W_per_m_K": {"a": 1.5, "b": 1.5, "c": 1.3}, "frequency_below_which_heat_is_carried_in_100_nm_grains_cm-1": {"50%": 40, "90%": 86}, "percent_of_heat_by_the_lowest_three_branches_in_100_nm_grains": 79, "lattice_thermal_diffusivity_mm2_per_s": 1.3, "isochoric_heat_capacity_MJ_per_m3_K": 1.82, "heat_carriers": {"median_free_path_nm": 64, "median_speed_km_per_s": 2.3, "median_lifetime_ps": 23, "percent_of_heat_capacity_that_carries_half_the_heat": 0.33}, "frequency_below_which_heat_is_carried_cm-1": {"50%": 32, "90%": 71}, "percent_of_heat_by_frequency_cm-1": {"0 to 10": 2, "10 to 20": 25, "20 to 30": 19, "30 to 40": 20, "40 to 50": 13, "50 to 60": 7, "60 to 70": 2, "70 to 80": 3, "80 to 90": 2, "90 to 100": 1, "over 100": 4}, "percent_of_heat_by_branch": {"1": 36, "2": 29, "3": 22, "4": 1, "5": 1, "6": 4, "7 to 24": 7}, "modes_that_carry_the_most_heat": [{"branch": 1, "at": "q = (1/9, 1/9, 0)", "equivalent_wavevectors": 4, "frequency_cm-1": 16, "speed_km_per_s": 2.6, "lifetime_ps": 100, "percent_of_heat": 3.0}, {"branch": 3, "at": "q = (1/9, 1/9, −1/9)", "equivalent_wavevectors": 4, "frequency_cm-1": 32, "speed_km_per_s": 4.2, "lifetime_ps": 31, "percent_of_heat": 2.5}, {"branch": 3, "at": "q = (1/9, 1/9, 0)", "equivalent_wavevectors": 4, "frequency_cm-1": 32, "speed_km_per_s": 4.3, "lifetime_ps": 29, "percent_of_heat": 2.4}, {"branch": 3, "at": "q = (1/9, 0, 0)", "equivalent_wavevectors": 2, "frequency_cm-1": 27, "speed_km_per_s": 4.7, "lifetime_ps": 38, "percent_of_heat": 2.3}, {"branch": 1, "at": "q = (1/9, 1/9, −1/9)", "equivalent_wavevectors": 4, "frequency_cm-1": 16, "speed_km_per_s": 2.6, "lifetime_ps": 78, "percent_of_heat": 2.3}, {"branch": 1, "at": "q = (1/9, 0, −1/9)", "equivalent_wavevectors": 2, "frequency_cm-1": 12, "speed_km_per_s": 2.2, "lifetime_ps": 170, "percent_of_heat": 2.3}, {"branch": 1, "at": "q = (0, 1/9, 0)", "equivalent_wavevectors": 2, "frequency_cm-1": 8, "speed_km_per_s": 1.8, "lifetime_ps": 300, "percent_of_heat": 2.2}, {"branch": 1, "at": "q = (0, 0, 1/9)", "equivalent_wavevectors": 2, "frequency_cm-1": 18, "speed_km_per_s": 2.6, "lifetime_ps": 120, "percent_of_heat": 2.2}], "heat_capacity_weighted_anharmonic_linewidth_percent_of_frequency": 5.1, "that_linewidth_without_four_phonon_scattering_percent": 3.2, "cubic_forces_at_classical_thermal_displacements_percent_of_harmonic": 30, "four_phonon_percent_of_heat_carrying_phonons_scattering": 21, "tunnelling_percent_of_conductivity": 7}, "structure": {"cell": {"a": 8.013, "b": 7.932, "c": 6.888, "beta": 124.97}, "sites": [["Cu", "4b", 0, 0.2351, 0], ["Zn", "2a", 0.4957, 0, 0.4789], ["Si", "2a", 0.9779, 0, 0.4797], ["Te", "2a", 0.3614, 0, 0.7488], ["Se", "2a", 0.873, 0, 0.7303], ["Se", "4b", 0.3649, 0.264, 0.2343]], "relaxed_in": "r²SCAN", "starting_structure": "a calculated one from the Open Quantum Materials Database"}, "ground_state": {"method": "r²SCAN", "program": "dft", "energy_above_hull_meV_per_atom": 30, "magnetic_order": "none"}, "notes_on_the_results": {"notes": ["The conductivity would be 27% higher without four-phonon scattering, and 1% lower in the relaxation-time approximation.", "Our own correction for the longest sound waves, which phono3py's mesh samples poorly, gives 16% of the conductivity.", "Tunnelling isn't calculated again for the mean values without four-phonon scattering, with one isotope of each element and in grains, but is held at 0.16 W/(m K).", "By the fitted force constants, the lowest optical mode at Γ is 61 cm⁻¹, moving the atoms mostly along b, with 33% of its kinetic energy on Se (26% on Se2), 31% on Zn and 25% on Cu; and the lowest mode of the waves that double the cell, at the zone-boundary point q = (1, 0, 0) ≡ (0, 1, 0), is 43 cm⁻¹, moving the atoms mostly along b, with 46% of its kinetic energy on Cu, 34% on Te and 19% on Se (19% on Se1).", "At 600 K its phonons are strongly damped. Heat then also shifts their frequencies, which is left out, and can change the value by a third or more.", "A separate calculation of its harmonic spectrum, by frozen waves, found no imaginary mode at its own wavevectors."]}, "run_times": {"this_property": ["Drawing of randomly displaced supercells: 2 s on 4 vCPUs (AMD EPYC).", "r²SCAN single point, 66 runs: from 12 s (40 atoms, 2×2×2 k-mesh) to 36 s (40 atoms, 16 k-points) on 16 vCPUs (AMD EPYC), summing to 21 min.", "r²SCAN single point, 116 runs: from 18 s (24 atoms, 12 k-points) to 65 s (32 atoms, 12 k-points) on 4 vCPUs (AMD EPYC), summing to 69 min.", "r²SCAN DFPT permittivity and Born charges with their ground state (8 atoms, 245 k-points, further k-points of its own for the field's response): 96 s on 16 vCPUs (AMD EPYC).", "phono3py and FourPhonon, phonon Boltzmann transport with three-phonon scattering and randomly sampled four-phonon processes, after a fit of force constants to given forces (8 atoms, 1,458 three-phonon q-points): 7.0 min on 16 vCPUs (AMD EPYC).", "Together these used 12 vCPU-hours."]}}